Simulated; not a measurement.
{"formula": "CuInTe2", "space_group": "I-42d", "property": "relaxed structure and ground state", "method": {"name": "MS2", "program": "VASP 6.6.1", "in_general": "The crystal is relaxed with density functional theory in VASP, a plane-wave PAW code, using MS2, a meta-GGA functional, with spin. DFT starts from a learned potential's guess (PET-MAD or PET-OMat) where that lies near the starting structure, and from the starting structure too where the guess goes far. A few collinear magnetic orders are tried wherever a moment survives, and the relaxation keeps the starting symmetry unless such an order lowers it. All this is at 0 K, for perfectly ordered crystals, without zero-point energy, spin–orbit coupling, a Hubbard U or long-range dispersion forces. VASP gives the energies, forces and stresses, and our own optimiser moves the atoms and the cell, with the stress corrected for the finite cutoff. In our tests, runs on one structure settled in states up to 0.17 eV per atom apart, and volumes were up to 8% too small.", "caveats": ["Spin–orbit coupling, which is left out, may narrow or close this gap. In our tests on 257 tellurides, pooled over methods from PBE and r²SCAN to hybrids and G₀W₀, it took 0.2 eV off the gap in the median, and up to 0.6."]}, "values": {"volume_Å3_per_atom": 29.56, "density_g_per_cm3": 6.09, "formation_energy_eV_per_atom": -0.232, "band_gap_eV": 0.28, "least_direct_gap_eV": 0.28, "magnetic_order": "none"}, "structure": {"cell": {"a": 6.191, "c": 12.343}, "sites": [["Cu", "4a", 0, 0, 0], ["In", "4b", 0, 0, 0.5], ["Te", "8d", 0.2131, 0.25, 0.125]], "relaxed_in": "MS2", "starting_structure": "a measured one from the Crystallography Open Database", "before_relaxation": {"space_group": "I-42d", "cell": {"a": 6.167, "c": 12.34}, "sites": [["Cu", "4a", 0, 0, 0], ["In", "4b", 0, 0, 0.5], ["Te", "8d", 0.225, 0.25, 0.125]]}}, "measured": ["Measured at an unlisted temperature: a = 6.167 Å and c = 12.340 Å (Hahn et al., Zeitschrift für anorganische und allgemeine Chemie 271, 153, 1953; COD 1542207). The relaxed volume is 0.8% larger. In the measured cell, the relaxed fractional coordinates put every atom within 0.08 Å of its measured place."], "notes_on_the_results": {"notes": ["Relaxed CuInTe₂: space group I-42d, 8 atoms in the primitive cell, 29.56 Å³ per atom, 6.09 g/cm³", "Neighbours: Cu has 4 Te at 2.55 Å [CuTe₄ tetrahedron]. In has 4 Te at 2.82 Å [InTe₄ tetrahedron, angles 107 to 114°]. Te has 2 Cu at 2.55 Å (118° apart) and 2 In at 2.82 Å.", "Formation energy: −0.232 eV per atom, from fcc Cu (space group Fm-3m), tetragonal In (space group I4/mmm) and trigonal Te (space group P3_121).", "Magnetism: no moments survive from a start with parallel spins.", "Band gap (MS2): 0.28 eV, direct, at Γ. Spin–orbit coupling, which is left out, may narrow or close this gap. In our tests on 257 tellurides, pooled over methods from PBE and r²SCAN to hybrids and G₀W₀, it took 0.2 eV off the gap in the median, and up to 0.6."]}, "run_times": {"this_calculation": ["VASP, MS2 single point, 3 runs (8 atoms): from 4.2 min (16 k-points, spin-polarised, light settings) to 5.9 min (5×5×5 k-mesh) on 4 vCPUs, summing to 16 min.", "The learned potential PET-OMat, finite-difference Hessian to precondition DFT's relaxation (8 atoms): 9 s on 4 vCPUs (AMD EPYC).", "VASP, MS2 relaxation (8 atoms, 36 k-points, 3 steps): 5.9 min on 16 vCPUs (AMD EPYC).", "VASP, MS2 single point with band energies (8 atoms, 5×5×5 k-mesh, bands at 67 k-points): 7.4 min on 16 vCPUs (AMD EPYC).", "Together these used 4.6 vCPU-hours."]}}